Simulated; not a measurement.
{"formula": "Hf2Pt2InBi", "space_group": "I-42d", "property": "refractive index and optical absorption", "method": {"name": "r²SCAN by independent particles, moved to HSE06's gap, without excitons, local fields, phonons or spin–orbit coupling", "program": "dft", "known_error": "In our tests on 54 crystals with direct gaps over 1.2 eV, it missed the refractive index measured below the gap by 3% on average, while Abbe numbers were about a quarter too high, and absorption near the edge was often only half the measured."}, "notes": ["If p, d or f levels of Pt and Bi form a band edge, spin–orbit coupling mixes them, which can brighten a weak or forbidden transition, though not one that parity forbids.", "The onsets share the error of HSE06's gap. In our tests on nine compounds of Pd, Pt or Ir without moments, none an oxide, fluoride or chloride, HSE06 missed the measured gap by 0.3 eV on average, either way.", "The remaining notes are on the crystal's structure and ground state.", "In an intermetallic compound, boride, carbide or silicide of a transition metal, the gap in r²SCAN can be too wide as well as too narrow.", "With spin–orbit coupling a gap in r²SCAN is usually too narrow, so it needn't be nearer the real one than the gap without."], "caution": "Some of these results are doubtful; see the notes after them.", "values": {"refractive_index_at_long_wavelengths": 4.14, "electronic_permittivity": 17.1, "refractive_index_at_589_nm": 5.46, "refractive_index_at_589_nm_by_polarisation": {"across c": 5.37, "along c": 5.64}, "birefringence_at_long_wavelengths": 0.033, "birefringence_at_589_nm": 0.274, "abbe_number": null, "onset_of_direct_absorption_at_1_per_μm_eV": 1.5, "onset_above_band_gap_eV": 0.45, "onset_of_direct_absorption_at_10_per_μm_eV": 1.6, "direct_absorption_at_589_nm_per_μm": 24, "efficiency_of_an_ideal_solar_cell_0.5_μm_thick_by_direct_absorption_percent": 20.2}, "structure": {"cell": {"a": 6.408, "c": 12.845}, "sites": [["Hf", "8c", 0, 0, 0.2445], ["Pt", "8d", 0.2455, 0.25, 0.125], ["In", "4a", 0, 0, 0], ["Bi", "4b", 0, 0, 0.5]], "relaxed_in": "r²SCAN", "starting_structure": "a calculated one from the Open Quantum Materials Database"}, "ground_state": {"method": "r²SCAN", "program": "dft", "energy_above_hull_meV_per_atom": 0, "magnetic_order": "none"}, "notes_on_the_results": {"notes": ["Every transition is moved up by 0.15 eV, which makes the least direct gap 1.05 eV, as in HSE06. That is also its band gap.", "The transition across r²SCAN's least direct gap, at Γ, is forbidden or nearly so: its Kane energy 2|p|²/m is under 0.01 eV. The first transition at that point whose mean Kane energy is 1 eV or more lies 0.47 eV higher.", "Direct absorption that is under 1 per μm, but can still matter in a thick piece, begins at the least direct gap of 1.05 eV.", "Up to 8 eV, the mean ε₂, smoothed, has peaks of 26 at 2.9 eV and 12 at 6.3 eV.", "Light of 589 nm lies above the direct gap, so the index there is the real part of a complex one, which we haven't tested and which can change fast with the wavelength. The mean index doesn't rise from 656 nm to 486, where it is 5.17 and 4.91, so it has no Abbe number.", "Sunlight (AM1.5G) offers 45.6 mA/cm² above the band gap of 1.05 eV, of which a film 500 nm thick on a mirror, with no reflection at its front, absorbs 29.4. With only the radiative loss of a perfect absorber with that gap, a film's efficiency would be 20.2%.", "Spin–orbit coupling, which is left out, narrows the least direct gap by 0.10 eV, and may move the onsets by as much."]}, "run_times": {"this_property": ["HSE06 single point with band energies (12 atoms, 75 k-points, bands at 4 k-points): 1.8 min on 16 vCPUs (AMD EPYC).", "r²SCAN single point with independent-particle optics, 2 runs (12 atoms, 147 k-points): 62 s (1 k-point for the optics, 58 empty bands) and 14 min (90 empty bands) on 4 vCPUs (AMD EPYC).", "Together these used 91 vCPU-minutes."]}}